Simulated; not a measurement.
{"formula": "CsNaPo", "space_group": "P4/nmm", "property": "effective masses", "method": {"name": "r²SCAN+rVV10 without spin–orbit coupling or phonons, as the bare bands' conductivity masses, averaged over each edge's carriers at 300 K", "program": "The DFT code and BoltzTraP2 26.3.1", "known_error": "Without spin–orbit coupling, masses in compounds of Tl, Pb, Bi, Po or At can be far off, and in our tests on two lead chalcogenides were about four times the measured ones or more."}, "notes": ["A carrier's mass is the harmonic mean over directions.", "The distance to the next band is the least at one k-point, among the states within 0.1 eV of the edge.", "Spin–orbit coupling on its heavy atoms can change the masses markedly.", "Spin–orbit coupling splits a degenerate valence top, and can make the holes' density-of-states mass lighter.", "The remaining notes are on the crystal's structure and ground state.", "Nearly all the compounds of Po from which the hull is built are copies of like elements' compounds, so a missing competing phase is likelier than usual.", "Without spin–orbit coupling, the gap in r²SCAN+rVV10 of a compound of Pb, Bi or Po can be far wider than the real one, as it is in PbTe and Bi₂Te₃.", "With spin–orbit coupling a gap in r²SCAN+rVV10 is usually too narrow, so it needn't be nearer the real one than the gap without."], "values": {"electron_mass_mₑ": 0.21, "electron_density_of_states_mass_mₑ": 0.2, "effective_density_of_conduction_states_at_300_K_per_cm3": 2.3e+18, "conduction_bottom_at": "Γ", "distance_to_the_next_conduction_band_eV": 0.69, "hole_mass_mₑ": 1.3, "hole_masses_by_direction_mₑ": {"in the ab plane": 0.98, "along c": 4.1}, "hole_density_of_states_mass_mₑ": 2.3, "effective_density_of_valence_states_at_300_K_per_cm3": 8.5e+19, "valence_top_at": "Z", "distance_to_the_next_valence_band_eV": 0.0}, "structure": {"origin_choice": 2, "cell": {"a": 5.393, "c": 8.683}, "sites": [["Cs", "2c", 0.25, 0.25, 0.3429], ["Na", "2a", 0.75, 0.25, 0], ["Po", "2c", 0.25, 0.25, 0.7971]], "relaxed_in": "r²SCAN+rVV10", "starting_structure": "a guess, made by putting other elements into another crystal's structure, with its cell estimated from like compounds, by learned potentials and a fit to DFT's volumes"}, "ground_state": {"method": "r²SCAN+rVV10", "program": "dft", "energy_above_hull_meV_per_atom": 0, "magnetic_order": "none"}, "notes_on_the_results": {"notes": ["Two bands meet at the valence top, to within 5 meV."]}, "run_times": {"this_property": ["r²SCAN+rVV10 single point with band energies (6 atoms, 36 k-points, bands at 30 k-points): 21 s on 4 vCPUs (Intel Xeon).", "r²SCAN+rVV10 single point with band energies, 5 runs (6 atoms, 36 k-points): from 9 s (bands at 112 k-points) to 16 s (bands at 320 k-points) on 16 vCPUs (Intel Xeon), summing to 62 s.", "BoltzTraP2, band interpolation and Boltzmann transport (6 atoms, 6 bands, 406 irreducible k-points): 6 s on 4 vCPUs (AMD EPYC).", "Together these used 18 vCPU-minutes."]}}